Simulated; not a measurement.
{"formula": "Sr4Ca3Sn3N2", "space_group": "Cmmm", "property": "Bader charges", "method": {"name": "r²SCAN, with Bader's analysis of the density", "program": "our DFT code", "known_error": "In our tests on over 100 crystals, our DFT code's and VASP's mean charges of an element differed by 0.01 e in the median, and by about 0.3 e at most, in perchlorates, where our DFT code's match a calculation with all the electrons."}, "notes": ["Sites are numbered by element in the order of the structure's list, and are given only where an element's atoms differ by 0.05 e or more.", "A Bader charge is not an oxidation state: in a salt it's usually smaller, and in an alloy it also counts how the atoms share the space.", "Our own script averages the atoms' charges, and gives any maximum of the density on a bond between two like atoms of a non-metal or metalloid to those atoms.", "Electrons between the atoms, as in an electride, count as an atom's unless the density has a maximum there.", "The values leave out spin–orbit coupling."], "structure": {"cell": {"a": 5.144, "b": 25.248, "c": 5.016}, "sites": [["Sr", "4i", 0, 0.1961, 0], ["Sr", "4i", 0, 0.4045, 0], ["Ca", "2a", 0, 0, 0], ["Ca", "4j", 0, 0.0887, 0.5], ["Sn", "2c", 0.5, 0, 0.5], ["Sn", "4j", 0, 0.2899, 0.5], ["N", "4i", 0, 0.0984, 0]], "relaxed_in": "r²SCAN", "starting_structure": "a calculated one from the Open Quantum Materials Database"}, "values": {"mean_charges_e": {"Sr": 1.32, "Ca": 1.36, "Sn": -1.75, "N": -2.05}, "charges_of_unlike_sites_e": {"Sn1": -2.5, "Sn2": -1.38}, "mean_basin_volumes_Å3": {"Sr": 20.5, "Ca": 15.7, "Sn": 51.2, "N": 21.5}}, "ground_state": {"method": "r²SCAN", "program": "our DFT code", "energy_above_hull_meV_per_atom": 22, "magnetic_order": "none"}, "notes_on_the_results": {"notes": ["The remaining notes are on the crystal's structure and ground state.", "Another structure of this formula, one from OQMD in space group Cmmm too but with its atoms arranged differently, lies 20 meV per atom below the crystal."]}, "run_times": {"this_property": ["Our DFT code, r²SCAN single point with Bader charges (12 atoms, 288 k-points): 8 s on 16 vCPUs (AMD EPYC)."]}}